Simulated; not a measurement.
{"material": "amorphous Si₄₉B₃₆Ti₁₅ oxide", "family": "silicate glasses and oxynitrides", "design": {"base": "Si", "second": "B", "second_percent": 36, "third": "Ti", "third_percent": 15, "fourth": null, "fourth_percent": 0, "nitrogen": 0}, "nominal_atomic_percent": {"B": 12.77, "O": 64.54, "Si": 17.38, "Ti": 5.32}, "method": "One cell of this glass, which learned potentials quenched from the melt and DFT then relaxed. One cell's values scatter about the glass's. Springs kept the hot anions from pairing. So fast a quench leaves more disorder than a real glass has, and the composition may really crystallise or unmix. VASP then calculated the cells in r²SCAN+rVV10 at one k-point, without spin. A cell counts as relaxed if no force is over 0.15 eV/Å. A learned potential proposes how the ions follow a strain or a field, and directions in which it slides are pinned. That can leave one cell's modulus a fifth too high. The moduli are Voigt's averages, an upper bound. Neighbours are counted within 1.32 times the cation's usual distance to its three nearest anions, and their means are over the cations. The mean bond length averages each kind of bond's median. The formation energy is from the elements' crystals and molecules, whose runs had their own cutoff and k-meshes, with no correction. The electrons' responses are plain r²SCAN's. The spectrum is of independent electrons on a finer mesh, with the empty bands raised by HSE06's shift. Tauc's line is fitted where α is 30,000 to 200,000 per cm, and no gap is given where it ends well below the cells' lowest transitions. The index is at 633 nm, from ε∞ in a finite field, with that spectrum's dispersion.", "check_against_measurements": {"summary": "Against measurements on dense films and bulk glasses of oxides and oxynitrides, this method's mean error, and its root-mean-square error in a change, were: density 1% low and 5% (45 cases); Young's modulus 18% low and 21% (29 cases); index 1% high and 3% (34 cases); dielectric constant κ 3% low and 37% (76 cases); Tauc gap 13% low and 23% (31 cases, and 1 with no value). Over amorphous materials of all sorts, they were 1% high and 2% for 50 bond lengths, and 1% high and 13% for 53 coordination numbers. No formation energy or thermal conductivity was compared.", "properties": {"density": {"bar": "met", "least_change_taken_as_resolved": "12%"}, "Young's modulus": {"bar": "missed, with an error in a change of 21% (23% among films), against a bar of 11% and 64% for predicting no change", "least_change_taken_as_resolved": "26%"}, "refractive index": {"bar": "missed, with an error in a change of 4.1% among films, against a bar of 3.5% and 19% for predicting no change", "least_change_taken_as_resolved": "7%"}, "dielectric constant κ": {"bar": "missed, with an error in a change of 37% (45% among films), against a bar of 15% and 90% for predicting no change", "least_change_taken_as_resolved": "57%"}, "Tauc gap": {"bar": "missed, with an error in a change of 23%, against a bar of 9% and 39% for predicting no change", "least_change_taken_as_resolved": "26%"}, "mean bond length": {"bar": "missed, with an error in a change of 2.7% among films, against a bar of 2% and 22% for predicting no change", "least_change_taken_as_resolved": "4%"}, "mean coordination number": {"bar": "missed, with an error in a change of 13% (15% among films), against a bar of 10% and 69% for predicting no change", "least_change_taken_as_resolved": "17%"}}}, "atoms_in_the_cell": {"B": 12, "O": 62, "Si": 17, "Ti": 5}, "density_g_per_cm3": 2.261, "youngs_modulus_gpa": 49.543, "mean_coordination": 3.765, "mean_bond_length_angstrom": 1.588, "formation_energy_ev_per_atom": -2.865, "static_dielectric_constant": 4.79, "refractive_index": 1.565, "tauc_gap_ev": 4.183, "bulk_modulus_gpa": 30.574, "shear_modulus_gpa": 20.14, "electronic_dielectric_constant": 2.402, "hse06_gap_between_levels_at_gamma_ev": 4.142, "failures": [], "structure_from_the_learned_potential": {"cubic_cell_side_angstrom": 11.027, "positions_angstrom": {"B": [[8.328, 8.54, 6.942], [5.156, 9.608, 10.901], [0.534, 5.593, 0.755], [0.747, 4.454, 9.524], [8.569, 1.189, 4.688], [5.243, 4.694, 4.087], [1.431, 7.959, 8.381], [7.697, 1.212, 10.317], [9.349, 1.116, 2.292], [10.177, 4.78, 2.66], [4.519, 4.559, 10.828], [2.902, 10.077, 0.933]], "O": [[7.399, 6.874, 1.767], [3.464, 5.227, 10.303], [10.84, 8.727, 1.367], [3.317, 10.962, 7.319], [8.578, 2.273, 10.477], [10.611, 4.768, 1.338], [9.663, 5.217, 8.235], [8.454, 2.766, 7.68], [3.955, 7.967, 4.306], [8.265, 4.757, 10.402], [2.445, 8.788, 1.001], [4.551, 5.101, 5.142], [1.162, 6.516, 1.514], [9.045, 3.887, 5.382], [0.296, 7.315, 8.01], [7.518, 1.781, 5.313], [6.22, 0.346, 7.68], [7.095, 3.241, 1.554], [9.702, 2.381, 1.917], [5.867, 7.219, 6.123], [2.971, 10.399, 3.893], [0.678, 0.708, 3.829], [2.063, 9.019, 5.876], [6.486, 1.235, 10.957], [6.547, 3.997, 6.237], [9.732, 0.087, 1.493], [4.034, 10.341, 0.216], [10.965, 4.616, 3.704], [9.678, 0.91, 5.429], [7.263, 7.208, 10.245], [5.694, 8.72, 0.774], [8.512, 0.927, 3.355], [7.735, 9.12, 8.015], [4.678, 1.606, 5.254], [8.298, 9.165, 5.719], [4.012, 5.415, 7.729], [6.54, 8.517, 3.893], [0.759, 5.469, 10.471], [8.035, 0.181, 9.517], [5.76, 5.123, 10.822], [10.944, 5.564, 6.074], [0.927, 0.333, 6.481], [1.469, 9.34, 8.306], [5.756, 9.776, 9.688], [6.671, 5.493, 8.327], [2.187, 0.074, 1.556], [6.337, 5.389, 3.613], [1.474, 8.275, 3.409], [0.431, 2.833, 5.553], [4.36, 3.329, 0.39], [2.833, 1.957, 3.39], [9.049, 9.254, 3.225], [5.2, 9.742, 5.709], [8.506, 6.892, 4.176], [2.496, 7.246, 8.848], [8.315, 9.081, 0.69], [10.922, 3.393, 9.609], [8.982, 7.348, 7.003], [5.159, 1.211, 2.569], [1.651, 4.63, 8.527], [4.914, 3.566, 3.361], [8.785, 4.86, 2.646]], "Si": [[2.902, 5.659, 8.842], [6.92, 10.335, 8.707], [10.237, 6.391, 7.294], [4.412, 2.077, 3.75], [2.626, 8.882, 4.372], [0.225, 1.217, 5.331], [7.681, 6.014, 3.092], [5.381, 8.287, 5.022], [9.482, 9.53, 1.7], [1.933, 10.194, 7.007], [10.618, 4.205, 5.257], [2.136, 0.532, 3.116], [8.122, 8.479, 4.271], [7.137, 7.978, 0.622], [6.948, 5.671, 9.869], [7.852, 3.115, 6.202], [1.226, 8.098, 1.822]], "Ti": [[4.881, 0.264, 6.474], [8.686, 3.523, 0.92], [9.2, 3.694, 9.032], [5.527, 5.488, 6.742], [5.617, 2.254, 1.162]]}}, "structure_relaxed_by_dft": {"cubic_cell_side_angstrom": 11.052, "positions_angstrom": {"B": [[8.342, 8.556, 6.959], [5.172, 9.632, 10.927], [0.515, 5.616, 0.746], [0.738, 4.463, 9.543], [8.585, 1.194, 4.696], [5.261, 4.711, 4.113], [1.44, 7.962, 8.394], [7.721, 1.211, 10.342], [9.362, 1.138, 2.286], [10.184, 4.792, 2.658], [4.544, 4.563, 10.856], [2.911, 10.104, 0.936]], "O": [[7.399, 6.887, 1.768], [3.469, 5.213, 10.334], [10.868, 8.776, 1.398], [3.321, 10.982, 7.326], [8.575, 2.296, 10.485], [10.613, 4.794, 1.334], [9.692, 5.224, 8.241], [8.466, 2.765, 7.686], [3.974, 7.995, 4.332], [8.294, 4.779, 10.422], [2.441, 8.816, 1.001], [4.569, 5.135, 5.168], [1.13, 6.547, 1.506], [9.057, 3.88, 5.382], [0.309, 7.319, 8.005], [7.526, 1.773, 5.335], [6.226, 0.361, 7.718], [7.107, 3.255, 1.542], [9.718, 2.403, 1.9], [5.894, 7.241, 6.148], [2.974, 10.425, 3.914], [0.686, 0.722, 3.835], [2.071, 9.034, 5.892], [6.521, 1.208, 11.013], [6.559, 4.011, 6.242], [9.726, 0.098, 1.488], [4.049, 10.361, 0.22], [10.967, 4.611, 3.704], [9.698, 0.912, 5.432], [7.279, 7.227, 10.267], [5.713, 8.741, 0.776], [8.533, 0.966, 3.358], [7.73, 9.141, 8.02], [4.692, 1.611, 5.287], [8.326, 9.175, 5.727], [4.048, 5.422, 7.772], [6.553, 8.541, 3.909], [0.756, 5.483, 10.488], [8.054, 0.18, 9.533], [5.778, 5.145, 10.82], [10.948, 5.576, 6.072], [0.924, 0.318, 6.486], [1.478, 9.346, 8.32], [5.778, 9.793, 9.712], [6.727, 5.498, 8.335], [2.205, 0.075, 1.57], [6.351, 5.407, 3.625], [1.498, 8.286, 3.416], [0.42, 2.835, 5.568], [4.413, 3.335, 0.411], [2.863, 1.957, 3.397], [9.056, 9.29, 3.228], [5.224, 9.766, 5.742], [8.522, 6.913, 4.171], [2.501, 7.242, 8.868], [8.338, 9.091, 0.694], [10.92, 3.41, 9.632], [9.0, 7.364, 7.031], [5.205, 1.208, 2.611], [1.659, 4.63, 8.554], [4.939, 3.571, 3.404], [8.791, 4.874, 2.648]], "Si": [[2.917, 5.657, 8.873], [6.935, 10.357, 8.727], [10.259, 6.406, 7.302], [4.439, 2.078, 3.777], [2.637, 8.903, 4.387], [0.222, 1.214, 5.341], [7.69, 6.028, 3.093], [5.401, 8.313, 5.047], [9.499, 9.564, 1.702], [1.933, 10.209, 7.024], [10.633, 4.208, 5.261], [2.148, 0.539, 3.128], [8.139, 8.503, 4.275], [7.153, 7.995, 0.622], [6.977, 5.69, 9.881], [7.861, 3.118, 6.207], [1.227, 8.124, 1.828]], "Ti": [[4.892, 0.266, 6.505], [8.694, 3.543, 0.907], [9.211, 3.701, 9.031], [5.549, 5.506, 6.762], [5.644, 2.231, 1.177]]}}, "run_times": ["melt and quench on the learned potential PET-MAD-S 1.6 (with VASP's single points, to correct its pressure), 6 runs (96 to 101 atoms): 5,285 to 8,121 s each on 4 vCPUs (AMD EPYC).", "r²SCAN+rVV10 relaxation in VASP, 6 runs (96 to 101 atoms): 297 to 1,071 s each on 16 vCPUs (AMD EPYC, Intel Xeon).", "r²SCAN response to a field in VASP, 4 runs (96 to 101 atoms): 1,435 to 1,966 s each on 16 vCPUs (AMD EPYC).", "r²SCAN response to a field in VASP (again, by damped steps, as the Born charges had missed their sum rule), 3 runs (96 to 99 atoms): 1,664 to 2,841 s each on 16 vCPUs (AMD EPYC, Intel Xeon).", "r²SCAN+rVV10 force constants in VASP, 4 runs (96 to 101 atoms): 453 to 1,865 s each on 16 vCPUs (AMD EPYC, Intel Xeon).", "r²SCAN+rVV10 elastic constants in VASP, 6 runs (96 to 101 atoms): 713 to 1,434 s each on 16 vCPUs (AMD EPYC, Intel Xeon).", "HSE06 levels in VASP, 4 runs (96 to 101 atoms): 152 to 199 s each on 16 vCPUs (AMD EPYC, Intel Xeon).", "r²SCAN optical spectrum in VASP, 4 runs (96 to 101 atoms): 482 to 641 s each on 16 vCPUs (AMD EPYC)."]}